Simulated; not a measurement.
{"film": "amorphous In–Ga–Zn oxide (In:Ga:Zn = 5:1:6)", "defect": "one added H", "method": "Plane-wave PAW DFT in VASP 6.6.1, with the potentials In_d, Ga_d_GW, Zn, O and H, at 450 eV, in a periodic amorphous cell of about 72 metal atoms, made self-consistent at the one k-point (¼, ¼, ¼). Each run begins with a rough one in PBEsol, which in a charged cell gives a BRMIX warning, as it starts from neutral atoms. Every run is a single point at a structure that r²SCAN relaxed in our DFT code, in a cell that a learned potential had quenched. A defect's structure is a minimum from a search about one site. It needn't be the lowest there, nor its charge the stable one. The cell has one defect for about 100 O, and a uniform background cancels any charge. Its O are matched to the perfect film's by the least movement, which also names any vacant site, and a distance from the defect is from the nearest of that site and its H. r²SCAN and LAK are meta-GGAs, and HSE06 is a screened hybrid. A hyperfine coupling, as ESR or ENDOR sees it, is between the cell's one unpaired electron and a nucleus, with the atoms at rest, scalar relativity and no spin–orbit coupling. It has an isotropic (Fermi contact) part and a dipolar one, and its principal values include both. The core's polarisation is included for O, and left out for the metals. The nuclear g-factors are 5.586 for ¹H, −0.758 for ¹⁷O, 1.231 for ¹¹⁵In, 1.344 for ⁶⁹Ga and 0.350 for ⁶⁷Zn, from PySCF's table. An atom's spin is that within its own sphere, so the atoms' spins add up to less than one, and H's small sphere holds only about 37% of a neutral H atom's. The spread is the share of the atoms over which the spin lies, by the participation ratio of their spins' sizes. The pattern's standard deviation is that in field of all the ESR lines together, resolved splittings included, from the couplings of all the cell's In, Ga and H, taken as those isotopes, over all directions, at a g of 2 and in a much greater field. It isn't one line's width, and where one nucleus gives most of it, ESR may see separate lines. In, Ga and Zn count as bonded to O within 2.65, 2.35 and 2.5 Å, and to H within 2.45, 2.2 and 2.25, and H to O within 1.3.", "film's_making": "The film is modelled by 7 cubic, periodic and stoichiometric cells of 162 atoms, with no surface and no hydrogen of their own. A learned potential cooled each from a melt, at 10 K/ps from 1,900 to 700 K, at no pressure. 1 more of this film's cells was dropped for beginning to crystallise. r²SCAN relaxed the cells to zero pressure, though a cube keeps a shear stress of about 1 GPa, and aged them: it put a vacancy (neutral, and +2) or a proton at each O, or a hydride beside each metal atom, relaxed, undid that and relaxed again, and kept any form that was over 0.04 eV lower with no O–O or metal–metal bond. A wider search can still find lower ones. A sputtered or ALD film isn't made so, and its structure may differ.", "known_errors": "Such a form is almost never the stable one, and many sites have none. Of about 2,100, 99% lay over the mean of the two neighbouring charges in HSE06, and a neutral H atom by 1.7 to 3.2 eV. In eight small radicals in r²SCAN, each element's largest principal values were on average within 3% of those of PySCF with all electrons. In another, whose spin lies in a p orbital of O, r²SCAN's isotropic part there was 50% too large, and HSE06's 4%. At a Zn with spin in its d shell, the core's term that is left out can exceed the isotropic coupling. In six defects' cells in r²SCAN, four k-points moved the largest isotropic coupling by at most 3%, though in three the gap closed, so a larger cell, which wasn't tried, might not hold the electron so. LAK's and HSE06's values are at r²SCAN's structure, and would differ at their own. No second code has repeated a film.", "lab_check": "Against the largest principal values at ten nuclei, of interstitial Zn in ZnSe, H in CaF₂, muonium in MgO and the radicals ZnH, GaO and InO, HSE06's median miss was 5%, with eight within 30%, which passes our bars of 15% and three quarters. r²SCAN's was 5%, and LAK's 6%. But the only Ga and In among them, in GaO and InO, were 46 and 68% too small in HSE06, 30 and 44% in r²SCAN, and 10 and 12% in LAK. We found no measured coupling of a vacancy, or in a film.", "series": "Hyperfine couplings: added H atoms in amorphous In–Ga–Zn oxide (In:Ga:Zn = 5:1:6)", "cell": {"name": "cell 7, site 100", "atoms_with_no_defect": "In30 Ga6 Zn36 O90", "side_Å": 12.73, "film's_density_g/cm³": 6.14}, "charge": "0", "hydrogen_is": "H on metal", "about_this_form": ["This form is a minimum in r²SCAN, but not in HSE06. Relaxing it in HSE06 in our DFT code led to another structure, with a move of 1.4 Å and a formation energy about 2.0 eV lower, whose highest electron lies in the conduction band. All values here, HSE06's included, are at r²SCAN's structure."], "electrons": "one fewer than O²⁻, OH⁻, H⁻ and H₂ need, as with a neutral H atom or a hole on O", "spin's_spread": {"r²SCAN": 0.052, "LAK": 0.051, "HSE06": 0.042}, "atom_with_the_most_spin_in_its_sphere": {"r²SCAN": "H 162", "LAK": "H 162", "HSE06": "H 162"}, "nuclei,_which_are_any_H_and_the_atoms_with_the_most_spin_or_contact_density": [{"nucleus": "¹H of atom 162", "neighbours_(and_how_many_O_each_metal_has)": "Zn at 1.78 Å (4 O), Zn at 1.91 Å (4 O), In at 2.09 Å (5 O), Zn at 2.15 Å (5 O); nearest O at 2.14 and 2.27 Å", "spin_in_s,_p_and_d": {"r²SCAN": "0.173 0.001 0.000", "LAK": "0.173 0.001 0.000", "HSE06": "0.202 0.000 0.000"}, "isotropic_coupling_MHz": {"HSE06": 778}, "principal_values_MHz": {"HSE06": [774, 779, 782]}}, {"nucleus": "¹⁷O of atom 96", "neighbours_(and_how_many_O_each_metal_has)": "Zn at 2.05 Å (4 O), Zn at 2.06 Å (4 O), In at 2.22 Å (5 O), In at 2.28 Å (5 O); H at 2.14 Å", "from_the_defect_Å": 2.14, "in_the_perfect_film": "Zn at 1.98 Å (4 O), Zn at 2.02 Å (4 O), In at 2.21 Å (5 O), In at 2.35 Å (5 O)", "moved_from_there_Å": 0.18, "spin_in_s,_p_and_d": {"r²SCAN": "0.007 0.154 0.000", "LAK": "0.007 0.164 0.000", "HSE06": "0.008 0.176 0.000"}, "isotropic_coupling_MHz": {"HSE06": -52}, "principal_values_MHz": {"HSE06": [-18, -19, -118]}}, {"nucleus": "¹⁷O of atom 123", "neighbours_(and_how_many_O_each_metal_has)": "Zn at 2.03 Å (4 O), In at 2.12 Å (6 O), Zn at 2.16 Å (5 O), In at 2.20 Å (5 O); H at 2.27 Å", "from_the_defect_Å": 2.27, "in_the_perfect_film": "Zn at 2.08 Å (4 O), Zn at 2.11 Å (5 O), In at 2.14 Å (6 O), In at 2.16 Å (5 O)", "moved_from_there_Å": 0.15, "spin_in_s,_p_and_d": {"r²SCAN": "0.004 0.109 0.000", "LAK": "0.004 0.116 0.000", "HSE06": "0.005 0.116 0.000"}, "isotropic_coupling_MHz": {"HSE06": -30.2}, "principal_values_MHz": {"HSE06": [-7.9, -8.2, -74.6]}}, {"nucleus": "⁶⁷Zn of atom 48", "neighbours": "O at 1.97, 2.02, 2.02 and 2.05 Å; H at 1.78 Å; nearest metal Zn at 2.76 Å", "from_the_defect_Å": 1.78, "in_the_perfect_film": "O at 1.98, 1.99, 1.99 and 2.00 Å; nearest metal Zn at 2.74 Å", "moved_from_there_Å": 0.07, "spin_in_s,_p_and_d": {"r²SCAN": "-0.006 -0.003 0.056", "LAK": "-0.006 -0.004 0.059", "HSE06": "-0.007 -0.002 0.048"}, "isotropic_coupling_MHz": {"HSE06": -30.8}, "principal_values_MHz": {"HSE06": [-17.7, -34.9, -39.9]}}, {"nucleus": "⁶⁷Zn of atom 46", "neighbours": "O at 1.95, 1.97, 1.97 and 2.06 Å; H at 1.91 Å; nearest metal Zn at 2.89 Å", "from_the_defect_Å": 1.91, "in_the_perfect_film": "O at 1.95, 1.95, 1.99 and 2.02 Å; nearest metal Zn at 2.87 Å", "moved_from_there_Å": 0.08, "spin_in_s,_p_and_d": {"r²SCAN": "-0.005 -0.005 0.033", "LAK": "-0.005 -0.006 0.036", "HSE06": "-0.006 -0.005 0.026"}, "isotropic_coupling_MHz": {"HSE06": -24.2}, "principal_values_MHz": {"HSE06": [-17.5, -27.1, -27.9]}}, {"nucleus": "¹¹⁵In of atom 14", "neighbours": "O at 2.05, 2.13, 2.18, 2.20 and 2.27 Å; H at 2.09 Å; nearest metal Zn at 3.02 Å", "from_the_defect_Å": 2.09, "in_the_perfect_film": "O at 2.06, 2.11, 2.16, 2.16 and 2.23 Å; nearest metal Zn at 3.07 Å", "moved_from_there_Å": 0.01, "spin_in_s,_p_and_d": {"r²SCAN": "-0.003 -0.001 0.010", "LAK": "-0.003 -0.002 0.010", "HSE06": "-0.005 -0.002 0.011"}, "isotropic_coupling_MHz": {"HSE06": -125}, "principal_values_MHz": {"HSE06": [-106, -132, -138]}}, {"nucleus": "¹¹⁵In of atom 26", "neighbours": "O at 2.09, 2.10, 2.12, 2.15 and 2.28 Å; nearest metal Zn at 3.01 Å", "from_the_defect_Å": 4.16, "in_the_perfect_film": "O at 2.10, 2.10, 2.11, 2.16 and 2.35 Å; nearest metal Zn at 3.01 Å", "moved_from_there_Å": 0.07, "spin_in_s,_p_and_d": {"r²SCAN": "-0.002 0.002 0.003", "LAK": "-0.002 0.002 0.003", "HSE06": "-0.002 0.002 0.003"}, "isotropic_coupling_MHz": {"HSE06": -59.0}, "principal_values_MHz": {"HSE06": [-51.1, -62.2, -63.6]}}], "ESR_pattern's_standard_deviation_mT": {"whole": {"r²SCAN": 17.2, "LAK": 17.0, "HSE06": 20.8}, "without_the_nucleus_that_adds_most": {"r²SCAN": 12.2, "LAK": 12.0, "HSE06": 15.4}}, "run_times": ["r²SCAN single point with spin, and hyperfine couplings, in VASP (163 atoms): 1,122 s on 16 vCPUs (Intel Xeon).", "LAK single point with spin, and hyperfine couplings, in VASP (163 atoms): 2,362 s on 16 vCPUs (AMD EPYC).", "HSE06 single point with spin, and hyperfine couplings, in VASP (163 atoms): 3,443 s on 32 vCPUs (Intel Xeon)."]}